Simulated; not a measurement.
{"material": "amorphous Ta₅₂Ti₄₈ oxide", "nominal_atomic_percent": {"O": 69.33, "Ta": 15.95, "Ti": 14.72}, "how_its_cells_were_made": "The learned potential PET-MAD-S 1.6 cooled 6 melts of about 100 atoms (starting temperature 3700 to 4300 K) at 81 to 94 K/ps, with its pressure corrected to DFT's, to 45% of their starting temperature, and then to 300 K in a few ps. VASP, in r²SCAN+rVV10 without spin, then relaxed each glass's atoms and volume at 0 K. Springs kept the hot anions from pairing. So fast a quench leaves more disorder than a real glass has, and the composition may really crystallise or unmix.", "cell": "Number 1 of 6. One cell's values scatter about the glass's.", "atoms_in_the_cell": {"O": 70, "Ta": 16, "Ti": 15}, "structure": {"method": "A learned potential's quench, last relaxed in r²SCAN+rVV10 by our DFT code.", "cubic_cell_side_angstrom": 10.955, "positions_angstrom": {"O": [[6.74, 6.75, 2.66], [9.6, 0.32, 2.45], [4.48, 3.78, 7.19], [0.19, 9.24, 2.8], [0.82, 0.21, 0.62], [4.49, 9.92, 9.06], [7.08, 9.29, 9.37], [9.47, 2.8, 3.67], [5.22, 1.76, 5.52], [6.63, 8.37, 4.79], [2.69, 5.1, 1.43], [0.69, 6.31, 0.18], [2.39, 8.25, 7.69], [1.86, 5.72, 6.15], [4.72, 8.23, 2.3], [2.1, 7.31, 2.46], [3.22, 8.0, 10.76], [10.06, 3.58, 8.08], [9.57, 1.38, 6.15], [5.04, 1.61, 8.63], [1.08, 4.4, 3.26], [2.59, 0.21, 5.81], [7.74, 3.72, 9.87], [9.45, 5.42, 9.79], [5.89, 5.33, 5.45], [6.52, 3.3, 4.08], [6.74, 0.62, 10.66], [7.36, 9.55, 1.42], [8.4, 5.25, 3.89], [7.41, 3.37, 6.91], [2.25, 4.1, 8.45], [9.03, 2.2, 0.49], [9.99, 4.96, 1.82], [10.67, 4.32, 5.67], [6.62, 5.54, 8.61], [0.67, 8.63, 9.81], [6.18, 10.53, 6.91], [5.59, 10.45, 3.46], [2.65, 2.93, 4.63], [4.99, 4.04, 10.1], [4.09, 8.81, 5.33], [8.54, 6.16, 7.32], [10.55, 6.63, 3.35], [9.31, 10.3, 10.78], [10.22, 10.65, 7.93], [9.19, 8.02, 9.23], [1.03, 2.34, 6.96], [7.62, 0.59, 4.9], [9.63, 10.06, 5.12], [0.42, 6.22, 8.15], [7.88, 0.79, 8.17], [2.49, 10.51, 3.03], [2.79, 2.15, 10.09], [7.73, 5.01, 1.07], [1.87, 10.66, 9.13], [0.28, 3.6, 0.02], [4.48, 4.79, 3.18], [1.36, 8.6, 5.03], [7.21, 1.37, 2.39], [8.6, 8.22, 3.35], [4.4, 2.16, 2.78], [9.24, 7.45, 0.8], [7.04, 7.12, 10.32], [0.44, 0.98, 4.11], [10.44, 7.49, 5.99], [8.02, 8.85, 6.97], [1.96, 2.34, 1.77], [0.02, 1.45, 9.54], [5.09, 5.99, 0.69], [5.69, 7.68, 7.54]], "Ta": [[8.18, 0.62, 0.99], [6.08, 0.06, 8.95], [3.01, 3.54, 2.85], [3.95, 3.13, 8.91], [9.41, 4.04, 0.17], [8.66, 6.49, 2.38], [8.27, 10.73, 6.62], [3.65, 7.05, 1.29], [0.96, 5.88, 1.98], [7.42, 7.47, 8.3], [10.29, 8.48, 4.38], [5.81, 1.4, 3.77], [6.42, 8.79, 2.97], [0.88, 4.53, 7.3], [6.45, 5.28, 10.56], [8.3, 4.48, 8.12]], "Ti": [[0.08, 10.44, 9.62], [5.66, 8.88, 6.21], [1.64, 1.63, 5.34], [1.28, 2.02, 0.05], [6.24, 5.1, 3.77], [2.81, 9.15, 9.22], [9.33, 1.07, 4.15], [8.24, 8.75, 10.78], [10.7, 7.02, 9.74], [1.26, 7.38, 6.55], [2.74, 9.76, 4.65], [0.75, 10.87, 2.43], [5.82, 3.48, 6.02], [10.42, 1.65, 7.77], [10.13, 4.42, 4.01]]}}, "density": {"method": "The volume that VASP's r²SCAN+rVV10 gave after the learned potential's quench.", "known_error": "It was 4% from the measured density (root mean square) in 45 oxide glasses and dense films.", "g_per_cm3": 5.98}, "thermal_conductivity": {"method": "Calculated by the harmonic theory of Allen and Feldman, in r²SCAN+rVV10 without spin, by our plane-wave PAW DFT code. That relaxed the cell's atoms again at its volume, to 0.003 eV/Å, and found its force constants by perturbation theory, at 500 eV and Γ. They were interpolated to 4×4×4 wavevectors, with the long-ranged forces of the Born charges. A mode's diffusivity sums its couplings to the others by the heat flux, and we gave that sum's delta function a Gaussian's standard deviation of 1.1 meV, which is four spacings of the lower half of the modes. The modes have Bose–Einstein statistics, and the structure is frozen at every temperature. Anharmonicity, the long free paths of sound waves, any electrons' heat and a film's interfaces are left out.", "known_error": "It usually reads low, and it failed its check on films. For about 55 bulk oxide glasses at room temperature, it gave a median 0.8 of the measured value, and 0.65 to 1.1 for eight in ten. About a quarter of those were measured as diffusivities, which we multiplied by our own heat capacities. For 19 oxide and nitride films the median was 0.8 too, but that range was 0.5 to 1.6, and it predicted the changes between one laboratory's films no better than assuming none. In–Zn and In–Ga–Zn oxides read 0.45 to 0.75, and no oxide of Hf or Zr could be checked. Other temperatures are nearly unchecked, and the cold values can be much lower still, as Si₃N₄'s was at 100 K.", "at_300_k_w_per_m_k": 0.782, "along_x_y_and_z_at_300_k_w_per_m_k": [0.781, 0.798, 0.767], "by_temperature_w_per_m_k": {"100 K": 0.378, "150 K": 0.528, "200 K": 0.639, "250 K": 0.721, "300 K": 0.782, "400 K": 0.862, "500 K": 0.908, "600 K": 0.937}}, "dielectric_response": {"method": "Perturbation theory in r²SCAN+rVV10 by our DFT code, on a shifted 2×2×2 mesh, with the ions' part from the harmonic modes at Γ. One soft mode can dominate that part in a cell.", "known_error": "These weren't themselves checked against measurements. In 356 oxide cells both constants were a median 2% above those of a method in VASP, whose static constant erred by about 25% against measured oxides. That one was 1.6 to 1.8 times too high for five of nine films with much La or Zr, and only 0.4 to 0.6 of the four highest measured constants, those of Nb₂O₅, SrTa₂O₆, LaLuO₃ and a bismuth borate.", "electronic_dielectric_constant": 4.73, "static_dielectric_constant": 24.1, "mean_born_charges_e": {"O": -2.58, "Ta": 6.51, "Ti": 5.09}}, "run_times": ["r²SCAN+rVV10 relaxation, perturbation theory with a field and Allen–Feldman sums in our DFT code (101 atoms): 887 s on 16 vCPUs (AMD EPYC)."]}